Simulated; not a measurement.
{"formula": "BiMnO3", "space_group": "Pnma", "property": "dielectric response", "method": {"name": "r²SCAN+U (U = 1.7 eV on Mn) finite displacements for the vibrations and the Born charges, by forces and Berry phases, and HSE06 perturbation theory for the electronic permittivity, at 0 K, in its magnetic order", "program": "dft", "known_error": "In our tests of this method on magnetic insulators in which HSE06 gave a value, most of them with a U, the electronic permittivity was typically 5% from the measured one (12 crystals, whose mean errors reached 10%), and the static one typically 7% (15, many measured at room temperature, whose mean errors reached 21%)."}, "notes": ["Perturbation theory here doesn't take r²SCAN with spin, so the electronic permittivity is HSE06's, on the same structure.", "The indices and the reflectance, at normal incidence, hold well below the gap and above the vibrations, and the polarisability is by Clausius and Mossotti's relation. A single permittivity is a mean over directions, and the single index and the reflectance follow from the mean electronic permittivity. The principal indices are listed lowest first, and the birefringence is their spread.", "Tensors have x along a and y in the plane of a and b, and a Born tensor is that of the atom at its site's listed position, with a row for each direction of the field. An element's sites are numbered in the structure's order.", "The listed frequencies are harmonic, at Γ and transverse, with each degenerate set given once. Stability away from Γ wasn't calculated.", "The values leave out spin–orbit coupling.", "The remaining notes are on the crystal's structure and ground state.", "In our tests on oxides, the gap in r²SCAN with a U missed measured ones by 0.5 eV on average, and was about as often too wide as too narrow.", "r²SCAN+U can choose the wrong magnetic order, or give one to a crystal that really has none."], "caution": "Some of these results are doubtful; see the notes after them.", "values": {"static_permittivity": 73.2, "electronic_permittivity": 7.07, "ionic_permittivity": 66.1, "refractive_index": 2.66, "principal_refractive_indices": [2.598, 2.638, 2.739], "birefringence": 0.141, "reflectance_below_the_gap": 0.206, "electronic_polarisability_Å3_per_formula_unit": 9.67, "static_permittivity_tensor": [[54.2, 0, 0], [0, 121, 0], [0, 0, 44.0]], "electronic_permittivity_tensor": [[7.5, 0, 0], [0, 6.96, 0], [0, 0, 6.75]], "born_charges_e": [{"site": "Bi", "mean": 5.1, "tensor": [[5.28, 0, 0.7], [0, 5.2, 0], [0.23, 0, 4.83]]}, {"site": "Mn", "mean": 3.4, "tensor": [[4.17, -0.03, 0.72], [0.14, 3.26, 0.05], [0.51, -0.2, 2.77]]}, {"site": "O1", "mean": -2.66, "tensor": [[-2.2, 0, -0.9], [0, -2.86, 0], [-0.69, 0, -2.93]]}, {"site": "O2", "mean": -2.92, "tensor": [[-3.62, 0.25, -0.01], [0.46, -2.8, -0.26], [0.22, -0.51, -2.34]]}], "infrared_active_frequencies_cm-1": [67, 76, 80, 116, 123, 184, 222, 222, 243, 252, 265, 272, 287, 299, 331, 344, 378, 380, 398, 435, 470, 487, 510, 520, 529], "permittivity_that_each_adds": [35.4, 0.0, 1.12, 9.7, 9.82, 0.05, 0.03, 0.47, 0.01, 1.62, 1.14, 0.11, 1.45, 2.23, 0.03, 0.0, 0.87, 0.0, 0.75, 0.0, 0.1, 0.01, 0.22, 0.36, 0.66], "other_optical_frequencies_cm-1": [59, 68, 72, 75, 97, 100, 132, 145, 170, 189, 211, 236, 242, 254, 255, 269, 275, 289, 307, 324, 330, 346, 379, 385, 435, 447, 461, 482, 515, 526, 527, 540], "highest_polar_longitudinal_frequency_cm-1": 661}, "measured": ["Measured on BiMnO3 (monoclinic distorted perovskite, C2/c): highest zone-centre phonon 635 cm⁻¹ (single crystal, 300 K, Raman).", "Measured on BiMnO3 (monoclinic distorted perovskite, C2/c): highest zone-centre phonon 628 cm⁻¹ (single crystal, 10 K, infrared reflectivity).", "Measured on BiMnO3 (monoclinic perovskite, C2/c): static permittivity 30 (ceramic, dielectric spectroscopy with THz and IR spectra).", "Measured on BiMnO3 (monoclinic distorted perovskite, C2/c): static permittivity 18.5 (single crystal, 300 K, infrared reflectivity)."], "structure": {"cell": {"a": 5.671, "b": 7.669, "c": 5.569}, "sites": [["Bi", "4c", 0.0389, 0.25, 0.4972], ["Mn", "4a", 0, 0, 0], ["O", "4c", 0.4715, 0.25, 0.6014], ["O", "8d", 0.2116, 0.5457, 0.6713]], "relaxed_in": "r²SCAN+U (U = 1.7 eV on Mn)", "starting_structure": "a calculated one from the Materials Project"}, "ground_state": {"method": "r²SCAN+U", "program": "dft", "energy_above_hull_meV_per_atom": 32, "magnetic_order": "ferromagnetic"}, "notes_on_the_results": {"notes": ["Those differ slightly, which adds to the error of any difference between the runs, and can by itself fail a check.", "Of the 66.1 that the ions add to the mean permittivity, 35.4 comes from the vibration at 67 cm⁻¹ (kinetic energy 52% O, 28% Bi and 20% Mn), 9.82 from that at 123 cm⁻¹ (39% O, 32% Mn and 29% Bi) and 9.70 from that at 116 cm⁻¹ (51% O, 28% Bi and 21% Mn). The polar vibrations' mean frequency, weighted by what each adds and taken over inverse squares, is 83 cm⁻¹.", "The lowest optical vibration's kinetic energy is 99% Bi, and the highest one's 98% O.", "Where the gap without exact exchange is narrow or closed, as it is here, HSE06's electronic permittivity can be far off.", "The structure's symmetry forbids piezoelectricity.", "For comparison, the crystal was relaxed again and calculated wholly in PBEsol, with a U of 3.9 eV on Mn. Its volume there is 0.5% smaller. Its gap on the k-mesh is then 0.34 eV. That gives a mean electronic permittivity of 11.10 and a static one of 71.9, with the lowest vibration at 61 cm⁻¹. That relaxation, and any run in PBEsol with phonons or Berry phases, count in this record's times, but not in its values.", "The remaining notes are on the crystal's structure and ground state.", "Another structure of this formula, one from the Materials Project in space group C2/c, lies 11 meV per atom below the crystal."]}, "run_times": {"this_property": ["r²SCAN+U finite-difference Γ-point phonons with their ground state (20 atoms, 150 k-points, spin-polarised): 7.4 min on 16 vCPUs (AMD EPYC).", "r²SCAN+U single point with Berry-phase polarisation, 18 runs (20 atoms, 245 k-points, spin-polarised): 16 to 79 s each on 16 vCPUs (AMD EPYC), summing to 15 min.", "HSE06 single point (20 atoms, 36 k-points, spin-polarised): 4.3 min on 16 vCPUs (AMD EPYC).", "HSE06 DFPT permittivity and Born charges with their ground state (20 atoms, 36 k-points, further k-points of its own for the field's response, spin-polarised): 6.3 min on 32 vCPUs (AMD EPYC).", "r²SCAN+U finite-difference Γ-point phonons with their ground state (20 atoms, 640 k-points, spin-polarised): 56 min on 16 vCPUs (AMD EPYC).", "PBEsol+U single point, 5 runs (20 atoms, spin-polarised): from 8 s (24 k-points, light settings) to 29 s (150 k-points) on 4 vCPUs (AMD EPYC), summing to 71 s.", "PBEsol+U single point (20 atoms, 192 k-points, spin-polarised): 16 s on 16 vCPUs (AMD EPYC).", "PBEsol+U search for the lowest filling of the orbitals, 2 runs (20 atoms, 18 k-points, spin-polarised, light settings): 10 to 11 s each on 4 vCPUs (AMD EPYC).", "PBEsol+U relaxation (20 atoms, 72 k-points, spin-polarised, 7 steps): 16 s on 16 vCPUs (AMD EPYC).", "PBEsol+U single point with band energies, 4 runs (20 atoms, 150 k-points, spin-polarised): from 13 s (bands at 12 k-points) to 27 s (bands at 117 k-points) on 16 vCPUs (AMD EPYC), summing to 74 s.", "PBEsol+U DFPT Γ-point phonons, permittivity and Born charges with their ground state (20 atoms, 150 k-points, further k-points of its own for the field's response, spin-polarised): 7.0 min on 16 vCPUs (AMD EPYC).", "PBEsol+U DFPT Γ-point phonons with their ground state (20 atoms, 640 k-points, spin-polarised): 12 min on 16 vCPUs (AMD EPYC).", "Together these used 31 vCPU-hours."]}}